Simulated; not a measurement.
{"title": "SiCl₂(g) → SiCl₂*, at neighbouring atoms of two dimers in one row (bare Si and bare Si) on Si(001)-2×1", "sort": "addition to dangling bonds", "process": "epitaxy on Si from the vapour, or its doping, pretreatment or contamination", "equation": "SiCl₂(g) → SiCl₂*", "surface": "Si(001)-2×1: rows of dimers, eight to a cell. It is clean. The site is neighbouring atoms of two dimers in one row (Si and Si), which are bare. In the equation, * marks a group on the surface.", "molecules": ["dichlorosilylene"], "series": [{"series": "addition to dangling bonds, as the reaction changes (crystal: Si; face: (001)-2×1; cover of the other sites: none; at neighbouring atoms of two dimers in one row (bare Si and bare Si))", "what_changes": "the reaction", "here": "SiCl₂(g) → SiCl₂*"}, {"series": "addition to dangling bonds, as the site changes (reaction: SiCl₂(g) → SiCl₂*; crystal: Si; face: (001)-2×1; cover of the other sites: none)", "what_changes": "the site", "here": "at neighbouring atoms of two dimers in one row (bare Si and bare Si)"}, {"series": "addition to dangling bonds, as the crystal changes (reaction: SiCl₂(g) → SiCl₂*; face: (001)-2×1; cover of the other sites: none; site: neighbouring atoms of two dimers in one row)", "what_changes": "the crystal", "here": "Si, at neighbouring atoms of two dimers in one row (bare Si and bare Si)"}, {"series": "addition to dangling bonds, as the site's atoms change (reaction: SiCl₂(g) → SiCl₂*; crystal: Si; face: (001)-2×1; cover of the other sites: none; site: neighbouring atoms of two dimers in one row)", "what_changes": "the site's atoms", "here": "at neighbouring atoms of two dimers in one row (bare Si and bare Si)"}], "method": {"slab": "The slab has 7 atomic layers, and was built at the bulk's r²SCAN+rVV10 lattice constants. Its lowest two layers are held, as is the underside's ending of H. The top's reconstruction and cover were chosen, and weren't tested against others. For this record DFT relaxed all but the 64 held atoms of the slab's 144 (Si₁₁₂H₃₂), in a periodic cell of 15.37 by 15.37 Å at 90° (2.36 nm²) that is 27.5 Å high.", "dft": "Plane-wave PAW DFT in our DFT code, with a cutoff of 510 eV (around which the plane waves fade out), the single k-point (0.25, 0.25), Gaussian smearing of 0.02 eV and a dipole correction. Each gas is one molecule in a box, at the same cutoff. Structures were converged on r²SCAN+rVV10's own forces, to 0.03 eV/Å unless a doubt says otherwise, by our optimiser, in which a learned potential only chooses the next point. Each energy is then a single point with a search for lower electronic states, magnetic ones included. The values in HSE06-D3(BJ), rev-vdW-DF2 and RPBE are such single points on r²SCAN+rVV10's structures, and not those methods' own minima or saddles. RPBE has no dispersion term, so can put a state that dispersion binds, as it does a large adsorbed molecule, far too high.", "search": "Paths were searched with the potential PET-MAD (PET-MAD-S 1.6, learned from r²SCAN without spin), with D3(BJ) added. From 1 choice of reacting atoms it relaxed 110 poses with the bonds half made, tried to climb from 5 of them to saddles, and drove the bonds from 10 other starts, and found 10 paths, repeats included. One of the lowest paths was then tried in DFT. A lower path, or another reaction altogether, may exist. Any barrier between the gas and the path's start wasn't searched for in DFT.", "zero_point_terms": "They are harmonic, from the vibrations of 10 atoms at and around the reacting bonds, with all the others held. Each is for r²SCAN+rVV10's own states, and needn't suit a method whose value is between others."}, "known_errors": ["This sort of step missed our check against measurements. Against the measured activation energy of acetylene's sticking on Si(001), with zero-point terms added and the lowest of our mechanisms, r²SCAN+rVV10 was 0.50 eV too low (311% of its size). On the same structures the error was 0.48 eV (302%) in HSE06-D3(BJ), 0.41 eV (255%) in rev-vdW-DF2, 0.01 eV (6%) in RPBE. An apparent activation energy of sticking is only a rough measure of the saddle's energy from the gas.", "In 94 random steps of this kind, a second search with two to four times the tries found a path more than 0.1 eV lower, or one with no barrier, in 6, where barriers averaged 1.0 eV. Six slower ones hadn't ended, and neither search can find a mechanism that wasn't among its routes.", "On our structures, mostly of non-metals, VASP's single points repeated 133 of r²SCAN+rVV10's barriers to 0.008 eV on average (1% of their mean size), and 159 reaction energies to 0.012 eV (1%). A finer k-mesh moved such values by under 0.01 eV on average (under 1%), and by 0.17 eV at most.", "Energies are electronic ones, extrapolated to no smearing, with no zero-point, thermal or entropy terms and no spin–orbit coupling. They hold for this slab and coverage, and the slab's size wasn't varied for this case."], "doubts": ["Some of these results are doubtful; see the notes after them."], "reacting_bonds": {"site_and_mechanism": "the Si atom bridges the two sites", "bonds_to_form": ["Si145–Si11", "Si145–Si15"]}, "outcome": "No barrier was found along this path. DFT followed it downhill to the reacted state. It starts 0.26 eV below the reactants apart, with the gas's nearest atom 3.9 Å from one of the surface's.", "values": [{"quantity": "barrier from the path's start to its end", "definition": "No saddle was found, in r²SCAN+rVV10. The other methods didn't test that.", "eV": {"r²SCAN+rVV10": 0.0}}, {"quantity": "reaction energy", "definition": "The energy of the path's end less that of the reactants apart. It's negative where the step releases energy. The product is the minimum in which this path ends, relaxed again from a start with unpaired spins, and may not be the lowest.", "eV": {"r²SCAN+rVV10": -2.8, "HSE06-D3(BJ)": -2.81, "rev-vdW-DF2": -2.2, "RPBE": -1.63}, "agreement": "The slab's 3 methods with dispersion agree on the sign, and span 0.61 eV, or 22% of r²SCAN+rVV10's value. RPBE, without dispersion, has the same sign as r²SCAN+rVV10.", "zero_point_term_to_add_eV": {"r²SCAN+rVV10": 0.07}}], "notes": ["HSE06-D3(BJ)'s values are less sure, since the program warned of the surface before the step and the path's end (dispersion reference change)."], "states": {"about": "All of these are r²SCAN+rVV10's, unless a key names another method. An atom's number is its place in the cell, and a bonded neighbour is any atom within about 1.3 times the sum of the covalent radii, which at a saddle can be a mere contact. Energies count from the surface before the step, with any arriving gas far away. Bader's charges are left out where their basins were doubtful, and on a slab with covalent bonds between like atoms, where their signs can mislead. Löwdin's are on another scale, and are too positive by the electrons that their orbitals miss, as their mean shows. Atoms' moments are Hirshfeld's. A slab's gap and edges are those of the whole thin slab at its k-points, surface states and underside included, so they aren't the material's own. Those points omit Γ, so they can overstate even the slab's gap, and serve only to compare states. Where a molecule has no bound empty level, its LUMO is a state of its box. The dipole is the whole cell's, and is positive where its positive end is on top.", "in_order": [{"state": "the surface before the step", "is": "a minimum", "bonded_neighbours_Å": {"Si11": "Si12 2.34, Si23 2.39, Si27 2.39", "Si15": "Si27 2.33, Si31 2.33, Si16 2.34"}, "loewdin_charges_e": {"Si11": -0.12, "Si15": 0.24, "mean of all atoms": 0.04}, "gap_eV": {"r²SCAN+rVV10": 0.58, "HSE06-D3(BJ)": 0.96}, "band_edges_from_the_vacuum_eV": {"r²SCAN+rVV10": {"highest_filled": -5.34, "lowest_empty": -4.76}, "HSE06-D3(BJ)": {"highest_filled": -5.51, "lowest_empty": -4.55}}, "dipole_e_Å": -0.33}, {"state": "the arriving gas", "is": "a molecule of SiCl₂", "bonded_neighbours_Å": {"Si145": "Cl146 2.08, Cl147 2.08"}, "loewdin_charges_e": {"Si145": 0.6, "mean of all atoms": 0.06}, "homo_lumo_gap_eV": {"r²SCAN+rVV10": 3.3, "HSE06-D3(BJ)": 4.12}}, {"state": "the path's start", "is": "no minimum, but the point from which DFT's free relaxation began, as the potential's search placed it", "energy_eV": -0.26, "lengths_Å": {"Si145–Si11": 3.91, "Si145–Si15": 4.54}}, {"state": "the path's end", "is": "a minimum", "energy_eV": -2.8, "lengths_Å": {"Si145–Si11": 2.4, "Si145–Si15": 2.42}, "bonded_neighbours_Å": {"Si11": "Si27 2.35, Si12 2.39, Si23 2.40, Si145 2.40", "Si15": "Si27 2.35, Si16 2.39, Si145 2.42, Si31 2.42", "Si145": "Cl147 2.06, Cl146 2.07, Si11 2.40, Si15 2.42"}, "loewdin_charges_e": {"Si11": 0.0, "Si15": -0.01, "Si145": 0.7, "mean of all atoms": 0.04}, "moments_muB": {"cell": 0.0, "Si12": 0.56, "Si16": -0.55}, "gap_eV": {"r²SCAN+rVV10": 0.56, "HSE06-D3(BJ)": 0.91}, "dipole_e_Å": -0.38}]}, "structures": {"about": "Positions in Å of the reacting groups and the atoms that hold them, with the vacuum along +z. The slab is periodic in its plane, so two bonded atoms may be printed a cell apart. The minima and saddles are r²SCAN+rVV10's.", "the path's start": "Si11 8.32 7.70 15.31; Si12 10.56 7.70 14.56; Si15 8.67 11.53 14.57; Si16 10.91 11.54 15.29; Si23 7.79 5.89 13.83; Si27 7.79 9.51 13.83; Si31 7.79 13.56 13.82; Si145 8.56 9.64 18.70; Cl146 7.40 9.16 20.36; Cl147 10.46 9.09 19.37", "the path's end": "Si11 8.46 7.89 14.97; Si12 10.84 7.71 14.89; Si15 8.38 11.35 14.97; Si16 10.77 11.46 14.91; Si23 7.75 5.87 13.89; Si27 7.85 9.62 13.49; Si31 7.77 13.44 13.92; Si145 7.86 9.59 16.55; Cl146 5.82 9.51 16.89; Cl147 8.80 9.61 18.38"}, "notes_on_the_results": {"doubts": ["A further relaxation, which began with an unpaired electron on each lone dangling bond, lowered the path's end by 0.14 eV in r²SCAN+rVV10, and the values use that form. The way to it wasn't calculated, and any other state with two such bonds may be too high by about as much."]}, "run_times": ["relaxations with the learned potential PET-MAD and D3(BJ) (144 atoms): 34 s on 8 vCPUs (AMD EPYC).", "r²SCAN+rVV10 relaxation in our DFT code, with the learned potential PET-MAD choosing the steps, 4 runs (144 to 149 atoms): 44 to 238 s each on 16 vCPUs (AMD EPYC).", "r²SCAN+rVV10 single point in our DFT code, with a search for lower electronic states, 5 runs (144 to 147 atoms): 110 to 392 s each on 16 vCPUs (AMD EPYC).", "search for the step's paths with the learned potential PET-MAD and D3(BJ) (147 atoms): 2,151 s on 16 vCPUs (AMD EPYC).", "r²SCAN+rVV10 relaxation of a molecule in our DFT code, with the learned potential PET-MAD choosing the steps (3 atoms): 15 s on 8 vCPUs (AMD EPYC).", "r²SCAN+rVV10 single point of a molecule in our DFT code, with a search for lower electronic states (3 atoms): 24 s on 8 vCPUs (AMD EPYC).", "r²SCAN+rVV10 search for saddles and their ends in our DFT code, with the learned potential PET-MAD choosing the steps (147 atoms): 229 s on 16 vCPUs (AMD EPYC).", "rev-vdW-DF2 single point of a molecule in our DFT code, with a search for lower electronic states (3 atoms): 11 s on 8 vCPUs (AMD EPYC).", "RPBE single point of a molecule in our DFT code, with a search for lower electronic states (3 atoms): 6 s on 8 vCPUs (AMD EPYC).", "HSE06-D3(BJ) single point of a molecule in our DFT code, with a search for lower electronic states (3 atoms): 16 s on 8 vCPUs (AMD EPYC).", "rev-vdW-DF2 single point in our DFT code, with a search for lower electronic states, 2 runs (144 to 147 atoms): 59 to 440 s each on 16 vCPUs (AMD EPYC, Intel Xeon).", "RPBE single point in our DFT code, with a search for lower electronic states, 2 runs (144 to 147 atoms): 51 to 226 s each on 16 vCPUs (AMD EPYC, Intel Xeon).", "HSE06-D3(BJ) single point in our DFT code, with a search for lower electronic states (144 atoms): 22 s on one H200.", "HSE06-D3(BJ) single point in our DFT code, with a search for lower electronic states (147 atoms): 1,802 s on 16 vCPUs (Intel Xeon).", "r²SCAN+rVV10 force constants by finite differences in our DFT code, 2 runs (144 to 147 atoms): 400 to 2,912 s each on 16 vCPUs (AMD EPYC).", "r²SCAN+rVV10 force constants by finite differences in our DFT code (3 atoms): 42 s on 8 vCPUs (AMD EPYC)."]}